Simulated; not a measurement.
{"formula": "MgPdIn3", "space_group": "P2_1/c", "property": "orbital make-up of the electronic states", "method": {"name": "r²SCAN, with Löwdin's projections of the states", "program": "our DFT code", "known_error": "In our tests on 61 crystals, our DFT code and VASP agreed within 0.05 eV on a centre and 1 point on a share nine times in ten, but another choice of orbitals often changes a share by 10 to 60% of itself, and typically moves a centre by 0.1 eV, or by 0.3 for an early metal's d and 0.7 for a metal's p."}, "notes": ["Our DFT code projects the states on free atoms' orbitals, made orthogonal by Löwdin's method, and our own script averages over energy, so counts and shares are approximate.", "A shell's centre is the mean energy of the middle 80% of its filled states, over all its element's atoms, and its marks are the means around their 10% and 90% points. Its count includes its share of the bonds, so a formally empty shell has one too.", "Energies are from the Fermi level, and states are counted down to −12 eV, or −17 for In 5s and In 5p. A shell may have gaps between its marks, so its centre is a mean and needn't be a level. Weight in a distant band can pull a mark far out, and the centre too.", "Densities of states are of both spins, and are converged to about 5%, except beside narrow peaks and in dips. Those at the Fermi level are averaged over about 0.1 eV, so beside a steep edge they take in its tail.", "The rest of the states lies in shells that aren't named, such as most elements' outer s, or in no orbital, as between the atoms. Most metals' empty p shells aren't projected on, so their neighbours' counts and shares take in part of that weight.", "These states are calculated without spin–orbit coupling, which would split In 5p."], "values": {"filled_shells": {"Pd 4d": {"electrons_per_atom": 9.4, "centre_eV": -3.47, "lower_mark_eV": -4.6, "upper_mark_eV": -2.2}, "In 5s": {"electrons_per_atom": 1.3, "centre_eV": -5.26, "lower_mark_eV": -8.6, "upper_mark_eV": -1.2}, "In 5p": {"electrons_per_atom": 2.1, "centre_eV": -3.36, "lower_mark_eV": -7.4, "upper_mark_eV": -0.6}}, "states_at_the_fermi_level_per_eV_per_atom": 0.39, "mean_states_per_eV_per_atom_in_ranges_from_the_fermi_level": {"−1.5 to 0 eV": 0.37, "−0.3 to 0 eV": 0.38, "0 to 0.3 eV": 0.35, "0 to 1.5 eV": 0.33}, "shares_at_the_fermi_level_percent": {"In 5p": 63, "In 5s": 17, "Pd 4d": 10, "the rest": 10}, "states_at_the_fermi_level_per_eV_per_atom_of_its_element": {"Pd 4d": 0.19, "In 5s": 0.11, "In 5p": 0.41}}, "structure": {"cell": {"a": 7.977, "b": 5.822, "c": 9.435, "beta": 105.68}, "sites": [["Mg", "4e", 0.1263, 0.2487, 0.1562], ["Pd", "4e", 0.1958, 0.0055, 0.9207], ["In", "4e", 0.1264, 0.7482, 0.1559], ["In", "4e", 0.3061, 0.0099, 0.4495], ["In", "4e", 0.4939, 0.5021, 0.6698]], "relaxed_in": "r²SCAN", "starting_structure": "a calculated one from the Alexandria database"}, "ground_state": {"method": "r²SCAN", "program": "our DFT code", "energy_above_hull_meV_per_atom": 27, "magnetic_order": "none"}, "notes_on_the_results": {"notes": ["Within 1.5 eV of the Fermi level the density of states, per eV and atom and averaged over about 0.1 eV, is highest (0.40) at −0.80 eV. Within 1.5 eV of the Fermi level it is lowest (0.29) at +0.65 eV."]}, "run_times": {"this_property": ["Our DFT code, r²SCAN single point with density of states (20 atoms, 120 k-points, 792-point k-mesh for the density of states): 3.5 min on 16 vCPUs (Intel Xeon)."]}}